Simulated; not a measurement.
{"subject": "Diffusion of one Ru adatom on Ta(110) with Mn in a quarter of its top layer", "series": ["Adatoms on Ta(110) with Mn in a quarter of its top layer, in which the adatom changes", "Ru adatoms on Ta(110), with a solute in a quarter of its top layer, in which the solute changes"], "substrate": "The cell has Mn₄Ta₆₀ and one adatom, in 11.37 × 11.37 Å at 109°, and is 22.4 Å high. It was cut from the bcc crystal (a = 3.281 Å in PBEsol), with close-packed rows along x, and its lowest 32 atoms are held. The added element's arrangement is a chosen model, p(2×2), and wasn't compared with others, such as mixed, clustered or misfitted ones. In PBEsol the slab's moments of over 0.3 μB are all parallel. The clean slab was relaxed in each semilocal method, also from one random shake, after which it distorted by up to 0.16 Å in RPBE (which lowers the cell by 0.10 eV). Each method keeps its own lowest structure, and the others' began from r²SCAN+rVV10's. The lowest site's slab was also relaxed without its adatom. That found nothing lower in r²SCAN+rVV10 and RPBE. It ended under that clean slab, by 0.03 eV in PBEsol (with atoms moved by up to 0.1 Å). So there adsorption energies count from that reconstructed layer, which this cell's size may select, and whose arrangement the site may or may not share. The clean surface's other values, the changes from it and the names of places are of the first structure. No other reconstruction was tried, whatever the real face does.", "method": {"PBEsol": "Plane-wave PAW in the DFT code, with a cutoff of 420 eV (the middle of a smooth one), 3 × 3 k-points centred on Γ, Gaussian smearing of 0.15 eV extrapolated to zero, and a dipole correction. Spin is collinear, with a free moment. Each site and saddle is converged to 0.03 eV/Å on DFT's own forces, and each saddle's DFT curvature along its path is negative or nearly zero, unless a doubt says otherwise. Forces had an SCF tolerance of 1e-6 eV an atom, which is looser than the default. Each energy had the default, and the program's search for lower electronic states. In a magnetic slab that search keeps the order of the slab's moments.", "r²SCAN+rVV10": "Converged in the same way at its own lattice constant (+0.4%), with a cutoff of 510 eV. PBEsol's points didn't give its barriers, so it had a search of its own, from those paths.", "RPBE": "Converged in the same way at its own lattice constant (+1.8%), with a cutoff of 420 eV. Its points began at PBEsol's, and it had no search of its own for other sites or paths.", "search": "The learned potential PET-OMat-S v1.0.0, corrected to this case's 35 PBEsol points, proposed the structures. From 13 unlike places it found 4 sites and traced 13 paths between sites, and 6 exchanges with one surface atom, of which DFT followed the lowest if it came within about 0.6 eV of the hops. Every energy here is DFT's, but which sites a saddle joins, and the stability of each point in other directions, rest on that corrected potential.", "left_out": "The energies have no zero-point or thermal part, and no spin–orbit coupling. The cell is neutral, and the surface has no defects but those named."}, "known_errors": ["No measurement on a strained, capped, alloyed or partly covered metal was compared. Against 87 measured barriers on flat faces, mostly of metals, r²SCAN+rVV10's median error is 26% (0.08 eV), more often too high than too low, which misses our mark of 20%. Between cases that share an adatom or a substrate and differ by over 0.1 eV, it has the right order in 169 of 186 pairs, with a mean error of 47% of the mean difference. The measurements have errors too, and those of different laboratories sometimes differ severalfold. On the 67 that all three have, the median errors are 25% in r²SCAN+rVV10, 26% in PBEsol and 19% in RPBE.", "Against 26 measured adsorption energies of metal atoms, nearly all on metals, r²SCAN+rVV10's median error is 26% (0.53 eV; always guessing the measured median gives 15%), and it binds too strongly in 21. That misses our mark of 10%.", "A harder search from other starts, begun on another potential, was made for 24 random cases of this sort. It changed none of 31 barriers by over 0.03 eV, and 2 more had a value in only one of the searches. Rearranged structures are only met by chance, and it met one over 0.1 eV below the usual search's lowest in 1 of those cases. In one its lowest site was 1.6 eV (20%) higher.", "In 15 random cases on flat metals, two more layers with a finer k-mesh and more vacuum changed barriers by a mean of 0.01 eV (2% of their mean size) and at most 0.03 eV, and adsorption energies by a mean of 0.04 eV (1% or less of their mean size) and at most 0.14 eV. In 1 case the larger cell gave no barrier. In one more the two cells' lowest sites were unlike structures, 2.8 eV apart.", "In 11 random cases on flat metals, a wider cell changed barriers by a mean of 0.01 eV (3% of their mean size) and at most 0.07 eV, and adsorption energies by a mean of 0.04 eV (1% of their mean size) and at most 0.11 eV. In one more the two cells' lowest sites were unlike structures, 1.1 eV apart."], "meanings": "An adsorption energy is from the clean slab and the free atom, and is negative where the atom binds. A barrier for hopping is the highest saddle on the lowest route that was found from the adatom's lowest site to a copy of it, less that site's energy. A structure counts as rearranged, and not as a site, if an atom of the slab has left its place, or if the adatom lies over 2 Å below where it would touch the slab from above (by covalent radii). In an exchange the adatom takes a surface atom's place, and that atom becomes the adatom. Its barrier also counts from the lowest site.", "doubts": ["Some of these results are doubtful; see the notes after them."], "energies_eV": {"barrier for hopping, in the easiest direction": {"PBEsol": 1.199, "r²SCAN+rVV10": 0.872, "RPBE": 0.732}, "barrier for exchange with a surface atom": {"PBEsol": 0.31, "r²SCAN+rVV10": 0.982, "RPBE": 0.53}, "adsorption energy": {"PBEsol": -7.774, "r²SCAN+rVV10": -6.679, "RPBE": -6.096}}, "agreement_between_methods": ["The barrier for hopping spans 0.467 eV among these 3 methods, or 50% of their mean size.", "The adsorption energy spans 1.678 eV among these 3 methods, or 24% of their mean size.", "Of the easiest hop and exchange, the easiest hop is lower in r²SCAN+rVV10, while exchange is lower in PBEsol and RPBE.", "They agree on the sign of each energy that more than one of them gives."], "rates_per_second": {"about": "At 25, 100, 250 and 400 °C, for crossing one copy of that saddle from the site that its barrier counts from, by transition-state theory with no tunnelling or recrossing. Every method takes PBEsol's prefactors, which treat the adatom alone, on a held slab, as a quantum harmonic oscillator. The prefactors haven't been checked against measurements, and an error of 0.1 eV in a barrier changes a rate 49-fold at 25 °C and 5.6-fold at 400 °C.", "hopping, in the easiest direction": {"prefactor": "3.1e12, 3.1e12, 3.1e12, 3.1e12 (from vibrations of 3.6, 4.7 and 5.2 THz at the site, and 4.2 and 6.9 THz across the saddle)", "PBEsol": "1.7e-8, 2.0e-4, 8.6e0, 3.2e3", "r²SCAN+rVV10": "5.6e-3, 5.1e0, 1.2e4, 9.1e5", "RPBE": "1.3e0, 4.0e2, 2.7e5, 1.0e7", "fastest_over_slowest": "7.8e7, 2.0e6, 3.2e4, 3.1e3"}, "exchange with a surface atom": {"prefactor": "3.1e12, 3.1e12, 3.1e12, 3.1e12 (assumed to be that for hopping in the easiest direction, so these rates may be tenfold off or more)", "PBEsol": "1.8e7, 2.0e8, 3.2e9, 1.5e10", "r²SCAN+rVV10": "7.7e-5, 1.7e-1, 1.1e3, 1.4e5", "RPBE": "3.4e3, 2.1e5, 2.4e7, 3.3e8", "fastest_over_slowest": "2.3e11, 1.2e9, 3.0e6, 1.1e5"}}, "routes_in_PBEsol": {"barrier for hopping, in the easiest direction": "Routes of this height span the whole plane. On the corrected potential one of them has 4 moves, of 0.3, 1.8, 1.5 and 2.8 Å, and advances by (5.7, 0.0) Å.", "barrier for exchange with a surface atom": "On the corrected potential the Mn atom that is pushed out ends 3.0 Å from where the adatom was."}, "sites_and_saddles_in_PBEsol": {"lowest site": {"place": "0.2 Å from a long bridge (the lattice's own site)", "nearest_neighbours_A": "1 Mn at 2.29, 1 Ta at 2.43, 2 Ta at 2.59", "height_over_the_clean_slab's_outermost_atom_A": 1.14, "most_displaced_atom_of_the_slab": "Mn, by 0.40 Å", "adatom's_Bader_charge_e": -0.93, "adatom's_Hirshfeld_moment_muB_along_the_top_layer's": -0.02, "change_in_the_work_function_eV": -0.12, "atoms_around_the_adatom_A": "Ru 0.00 0.00 0.00; Mn 1.06 1.50 -1.37; Ta -1.25 -1.77 -1.09; Ta 1.74 -1.57 -1.11; Ta -2.06 1.11 -1.11; Ta -0.08 -0.12 -3.14; Ta 3.72 1.20 -1.14; Ta -0.11 3.91 -1.14"}, "saddle of the hop": {"energy_over_the_lowest_site_eV": 1.199, "place": "a short bridge", "nearest_neighbours_A": "1 Ta at 2.34, 1 Ta at 2.35", "height_over_the_clean_slab's_outermost_atom_A": 1.78, "most_displaced_atom_of_the_slab": "Mn, by 0.28 Å", "adatom's_Bader_charge_e": -0.76, "adatom's_Hirshfeld_moment_muB_along_the_top_layer's": 0.07, "change_in_the_work_function_eV": -0.18, "adatom's_rough_share_of_the_motion_along_the_path": 0.88, "atoms_around_the_adatom_A": "Ru 0.00 0.00 0.00; Ta -0.46 1.41 -1.80; Ta 0.69 -1.39 -1.76; Mn -2.17 -1.21 -1.85; Ta 2.39 1.18 -1.68; Ta -3.32 1.52 -1.74"}, "saddle of the exchange": {"energy_over_the_lowest_site_eV": 0.31, "nearest_neighbours_A": "1 Mn at 2.27, 1 Ta at 2.43, 1 Ta at 2.53, 1 Ta at 2.62", "height_over_the_clean_slab's_outermost_atom_A": 0.26, "most_displaced_atom_of_the_slab": "Mn, by 1.33 Å, with its neighbours 1 Ru at 2.27, 1 Ta at 2.32, 1 Ta at 2.36, 1 Ta at 2.43, 1 Ta at 2.57 Å", "adatom's_Bader_charge_e": -1.06, "adatom's_Hirshfeld_moment_muB_along_the_top_layer's": -0.01, "change_in_the_work_function_eV": 0.02, "adatom's_rough_share_of_the_motion_along_the_path": 0.44, "atoms_around_the_adatom_A": "Ru 0.00 0.00 0.00; Mn 0.05 2.21 -0.51; Ta 1.22 -2.09 -0.18; Ta -0.76 -0.43 -2.38; Ta -1.83 -1.87 -0.20; Ta -2.87 0.86 -0.22; Ta 3.05 0.93 -0.25; Ta 2.07 -0.48 -2.42; Ta 1.20 2.21 -2.57; Ta -1.76 2.30 -2.34; Ta 0.13 -3.13 -2.49; Ta 2.02 3.60 -0.22"}, "end of the exchange": {"nearest_neighbours_A": "1 Mn at 2.28, 1 Ta at 2.48, 1 Ta at 2.73, 2 Ta at 2.75, 1 Ta at 2.96", "height_over_the_clean_slab's_outermost_atom_A": -0.13, "most_displaced_atom_of_the_slab": "Mn, by 2.08 Å, with its neighbours 1 Ru at 2.28, 1 Ta at 2.30, 2 Ta at 2.54 Å", "place": "in the place of the atom that it pushed out", "adatom's_Bader_charge_e": -1.1, "adatom's_Hirshfeld_moment_muB_along_the_top_layer's": 0.0, "change_in_the_work_function_eV": -0.07, "atoms_around_the_adatom_A": "Ru 0.00 0.00 0.00; Mn 1.11 1.58 1.21; Ta -0.76 -1.07 -2.11; Ta 1.13 1.60 -1.90; Ta -2.74 0.27 0.14; Ta 1.17 -2.49 0.14; Ta -1.71 -2.41 0.13; Ta -1.70 1.64 -2.04; Ta 2.11 -1.06 -2.04; Ta -0.67 3.05 0.17; Ta 3.10 0.39 0.17; Ta 2.30 3.25 0.16"}}, "in_the_other_searches": {"r²SCAN+rVV10": {"lowest site": {"place": "a long bridge (the lattice's own site)", "nearest_neighbours_A": "1 Mn at 2.42, 1 Ta at 2.44, 2 Ta at 2.55", "size_of_the_adatom's_moment_muB": 0.01}, "saddle of the easiest hop": {"place": "a short bridge", "nearest_neighbours_A": "2 Ta at 2.35", "size_of_the_adatom's_moment_muB": 0.01}}}, "clean_surface": {"work_function_eV": {"PBEsol": 4.61, "r²SCAN+rVV10": 4.64, "RPBE": 4.35}, "top_layer's_d_band_centre_from_the_Fermi_level_eV": {"PBEsol": {"Mn": -0.12, "Ta": 1.07}}, "largest_Hirshfeld_moment_of_an_atom_muB": {"PBEsol": 0.92, "r²SCAN+rVV10": 3.57, "RPBE": 3.35}}, "free_atom": {"moment_muB": {"PBEsol": 4.0, "r²SCAN+rVV10": 4.0, "RPBE": 4.0}}, "notes_on_the_results": {"doubts": ["r²SCAN+rVV10 converged on a lower saddle than the one given, which the search's last paths don't include, so it may have missed a lower route.", "For the saddle of the exchange, the program warned in r²SCAN+rVV10 that it couldn't confirm the electronic state as the lowest.", "The clean slab takes another structure in RPBE than in r²SCAN+rVV10, so their values are for unlike surfaces."]}, "run_times": ["r²SCAN+rVV10 relaxation of a bulk metal in the DFT code (1 atoms): 12 s on 8 vCPUs (AMD EPYC).", "r²SCAN+rVV10 relaxation of a clean slab (64 atoms): 1,336 s on 16 vCPUs (AMD EPYC).", "PBEsol relaxation of a bulk metal in the DFT code (1 atoms): 8 s on 8 vCPUs (AMD EPYC).", "PBEsol relaxation of a clean slab, 2 runs (64 atoms): 191 to 4,022 s each on 16 vCPUs (AMD EPYC).", "search for sites and paths on the learned potential PET-OMat-S v1.0.0 (65 atoms): 170 s on 8 vCPUs (Intel Xeon).", "PBEsol single points that steer the search in the DFT code, 9 runs (65 atoms): 852 to 8,657 s each on 16 vCPUs (AMD EPYC, AMD EPYC 9755, Intel Xeon, Intel Xeon 6975P-C).", "search for sites and paths on the learned potential PET-OMat-S v1.0.0, corrected to the DFT points so far, 17 runs (65 atoms): 251 to 923 s each on 8 vCPUs (AMD EPYC, Intel Xeon).", "PBEsol points that settle a minimum, and its search for lower states, in the DFT code, 2 runs (65 atoms): 1,698 to 3,341 s each on 16 vCPUs (Intel Xeon 6975P-C).", "PBEsol points that settle a saddle, and its search for lower states, in the DFT code, 2 runs (65 atoms): 3,648 to 3,791 s each on 16 vCPUs (Intel Xeon).", "PBEsol single point of a clean slab, with the search for lower states, in the DFT code (64 atoms): 3,346 s on 16 vCPUs (Intel Xeon).", "PBEsol states of a free atom in the DFT code (1 atoms): 14 s on 8 vCPUs (AMD EPYC).", "PBEsol single points for the adatom's vibrations in the DFT code, 2 runs (65 atoms): 697 to 1,259 s each on 16 vCPUs (AMD EPYC, Intel Xeon 6975P-C).", "r²SCAN+rVV10 single point of a clean slab, with the search for lower states, in the DFT code (64 atoms): 1,137 s on 16 vCPUs (AMD EPYC).", "r²SCAN+rVV10 states of a free atom in the DFT code (1 atoms): 43 s on 8 vCPUs (AMD EPYC).", "r²SCAN+rVV10 points that settle a minimum, and its search for lower states, in the DFT code (65 atoms): 5,458 s on 16 vCPUs (Intel Xeon).", "r²SCAN+rVV10 points that settle a saddle, and its search for lower states, in the DFT code, 2 runs (65 atoms): 5,216 to 6,847 s each on 16 vCPUs (Intel Xeon, Intel Xeon 6975P-C).", "r²SCAN+rVV10 single points that steer the search in the DFT code, 14 runs (65 atoms): 31 to 67 s each on one H100.", "r²SCAN+rVV10 points that settle a minimum, and its search for lower states, in the DFT code, 5 runs (65 atoms): 82 to 171 s each on one H100.", "r²SCAN+rVV10 points that settle a saddle, and its search for lower states, in the DFT code, 6 runs (65 atoms): 135 to 296 s each on one H100.", "RPBE relaxation of a bulk metal in the DFT code (1 atoms): 9 s on 8 vCPUs (AMD EPYC).", "RPBE relaxation of a clean slab, 2 runs (64 atoms): 156 to 1,514 s each on 16 vCPUs (AMD EPYC).", "RPBE single point of a clean slab, with the search for lower states, in the DFT code (64 atoms): 2,235 s on 16 vCPUs (AMD EPYC).", "RPBE states of a free atom in the DFT code (1 atoms): 16 s on 8 vCPUs (AMD EPYC).", "RPBE points that settle a minimum, and its search for lower states, in the DFT code (65 atoms): 8,187 s on 16 vCPUs (Intel Xeon 6975P-C).", "RPBE points that settle a saddle, and its search for lower states, in the DFT code, 2 runs (65 atoms): 4,169 to 4,494 s each on 16 vCPUs (AMD EPYC, Intel Xeon 6975P-C).", "PBEsol points that settle a saddle, and its search for lower states, in the DFT code (65 atoms): 96 s on one H100.", "RPBE points that settle a saddle, and its search for lower states, in the DFT code (65 atoms): 121 s on one H100.", "PBEsol relaxation of a clean slab (64 atoms): 36 s on one H100.", "PBEsol single point of a clean slab, with the search for lower states, in the DFT code (64 atoms): 52 s on one H100.", "r²SCAN+rVV10 relaxation of a clean slab (64 atoms): 39 s on one H100.", "r²SCAN+rVV10 single point of a clean slab, with the search for lower states, in the DFT code (64 atoms): 43 s on one H100.", "RPBE relaxation of a clean slab (64 atoms): 50 s on one H100.", "RPBE single point of a clean slab, with the search for lower states, in the DFT code (64 atoms): 75 s on one H100."]}